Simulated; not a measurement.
{"formula": "C12H16B2Mg", "space_group": "P2_1/c", "property": "Bader charges", "method": {"name": "r²SCAN+rVV10, with Bader's analysis of the density", "program": "our DFT code", "known_error": "In our tests on over 100 crystals, our DFT code's and VASP's mean charges of an element differed by 0.01 e in the median, and by about 0.3 e at most, in perchlorates, where our DFT code's match a calculation with all the electrons."}, "notes": ["Sites are numbered by element in the order of the structure's list, and are given only where an element's atoms differ by 0.05 e or more.", "A Bader charge is not an oxidation state: in a salt it's usually smaller, and in an alloy it also counts how the atoms share the space.", "Our own script averages the atoms' charges, and gives any maximum of the density on a bond between two like atoms of a non-metal or metalloid to those atoms.", "The remaining notes are on the crystal's structure and ground state.", "In a crystal of molecules, the gap in r²SCAN+rVV10 was typically 35 to 45% narrower than by G₀W₀ in our tests."], "values": {"mean_charges_e": {"Mg": 1.71, "B": 1.97, "C": -0.51, "H": 0.03}, "charges_of_unlike_sites_e": {"C1": -0.9, "C2": -0.18, "C3": -0.17, "C4": -0.19, "C5": -0.92, "C6": -0.69, "H1": 0.07, "H2": 0.04, "H3": 0.06, "H4": 0.05, "H5": 0.02, "H6": 0.01, "H7": 0.0, "H8": -0.01}, "mean_basin_volumes_Å3": {"Mg": 5.6, "B": 3.6, "C": 13.5, "H": 7.2}}, "structure": {"cell": {"a": 6.411, "b": 8.165, "c": 11.44, "beta": 101.41}, "sites": [["Mg", "2a", 0, 0, 0], ["B", "4e", 0.2098, 0.2437, 0.9802], ["C", "4e", 0.0249, 0.7138, 0.0272], ["C", "4e", 0.0709, 0.0532, 0.8043], ["C", "4e", 0.1393, 0.6056, 0.7], ["C", "4e", 0.1847, 0.7207, 0.6168], ["C", "4e", 0.2416, 0.112, 0.8906], ["C", "4e", 0.3954, 0.1851, 0.5795], ["H", "4e", 0.0973, 0.5388, 0.2402], ["H", "4e", 0.078, 0.6293, 0.9655], ["H", "4e", 0.2672, 0.5554, 0.7664], ["H", "4e", 0.35, 0.7556, 0.6222], ["H", "4e", 0.3964, 0.0584, 0.8882], ["H", "4e", 0.372, 0.2158, 0.6693], ["H", "4e", 0.4001, 0.051, 0.5766], ["H", "4e", 0.5531, 0.2299, 0.5722]], "relaxed_in": "r²SCAN+rVV10", "starting_structure": "a measured one from the Crystallography Open Database"}, "ground_state": {"method": "r²SCAN+rVV10", "program": "our DFT code", "energy_above_hull_meV_per_atom": 109, "magnetic_order": "none"}, "notes_on_the_results": {"notes": ["The remaining notes are on the crystal's structure and ground state.", "Its volume ends 8% smaller than in the measured structure from which it began. The calculation leaves out thermal and zero-point expansion."]}, "run_times": {"this_property": ["Our DFT code, r²SCAN+rVV10 single point with Bader charges (62 atoms, 72 k-points): 24 s on 16 vCPUs (AMD EPYC)."]}}